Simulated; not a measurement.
{"film": "amorphous In–Zn oxide (In:Zn = 1:5)", "defect": "one added H", "series": "Added H atoms in amorphous In–Zn oxide (In:Zn = 1:5), from site to site", "method": "Plane-wave PAW DFT in our DFT code, at the one k-point (¼, ¼, ¼) and at the film's own fixed lattice. r²SCAN found the structures, with the middle of a smooth cutoff at 330 eV in the searches and then at 540 eV. HSE06, DD-PBE0 and HISS are single points at those structures, at 510 eV. DD-PBE0 has 1/ε∞ = 0.253 of exact exchange, by the film's calculated ε∞, and HISS is a double range-separated hybrid. An even number of electrons was relaxed without spin, and then tested for a lower magnetic state in r²SCAN, but in the hybrids only at saddles with a narrow gap. \"HSE06, relaxed\" is no single point, but has each structure converged again in HSE06. At each charge DFT relaxed starting structures about the site, and for a full shell that stayed there a learned potential proposed more. The lowest form at the site was taken, which needn't be the lowest in the cell. Where hops were searched, it then settled, step by step, into any lower minimum that it reaches with its electrons kept, either over less than 0.2 eV or, if that minimum is no hop away, by a way no higher than its lowest hop. Values are for the settled form unless they say otherwise. H was searched throughout one sphere, of radius 3.5 Å about an O, so its forms lie at different places. At +1 it's a hydroxyl. At −1 it was searched as H⁻ on metal, and separately as a hydroxyl beside two electrons that metals trap within 4.2 Å of the H, and a level takes the lower of those in each method unless it says otherwise. That second search mostly began by drawing two metals together as the O between them made way. It had no learned potential, hops or settling, so how fast its form arises is unknown, and charge 0 wasn't started from it. A hop moves an O or H by over 1.5 Å to another site, or changes what an H is bonded to. It keeps any trapped electrons at every minimum and saddle on its way, and in r²SCAN has a barrier back of at least 0.15 eV. Its barrier is r²SCAN's highest saddle over the start, with no zero-point energy or correction for images. Where it has several, those within 0.1 eV of that one were tested too, and some lower ones, as where its prefactor is large. Its rate adds the waiting time over any of them that lengthens the wait by a quarter or more in some method. An untested one may still be the slowest. A rate is along that one way, and counts no time in any minimum but the start. A hop's end may fall further. A single hop may be undone, so these aren't the activation energies of diffusion. Climbing-image nudged elastic bands (NEBs) ran towards the likeliest neighbouring minima. A saddle was sought at each hump, and any that converged was relaxed down both sides, until saddles, or NEBs with no hump, joined the two ends, or a few rounds had run. The lowest hops found are given, with each sort of end in turn. Rates are from harmonic transition-state theory with quantum modes and no thermal expansion, times Skodje and Truhlar's tunnelling factor for a parabolic barrier. A prefactor is one saddle's rate divided by exp(−barrier/kT), so it includes the zero-point energy, which the barrier leaves out. Every method's rate has r²SCAN's prefactor, in which any other mode within 15 cm⁻¹ of zero counts as 15. The modes are the whole cell's, at the lower cutoff. Structures and charges are r²SCAN's. In, Ga and Zn count as bonded to O within 2.65, 2.35 and 2.5 Å, and to H within 2.45, 2.2 and 2.25. A bond to O is broken or made if it passes that by 0.15 Å on both sides. Coordinates are in Å from the O, the vacant site, the H or the middle of two H.", "film's_making": "The film is modelled by 6 cubic, periodic and stoichiometric cells of 150 atoms, with no surface and no hydrogen of their own. A learned potential cooled each from a melt, at 30 K/ps from 1,900 to 700 K, at no pressure. Most compositions were cooled more slowly, but those like this one then tend to crystallise. 2 more of this film's cells were dropped for beginning to crystallise. r²SCAN relaxed the cells to zero pressure, though a cube keeps a shear stress of about 1 GPa, and aged them: it put a vacancy (neutral, and +2) or a proton at each O, or a hydride beside each metal atom, relaxed, undid that and relaxed again, and kept any form that was over 0.04 eV lower with no O–O or metal–metal bond. A wider search can still find lower ones. A sputtered or ALD film isn't made so, and its structure may differ.", "known_errors": "At 34 sites r²SCAN's search was repeated with twice the effort and another seed. Of their 50 lowest barriers, 37 stayed within 0.05 eV. The rest moved by a median of 24%, and three several-fold, mostly as the defect began in another form. At the full cutoff and with opposite finite differences, 12 hops' r²SCAN prefactors moved by 0.08 of a decade (root mean square; 20%), but the harmonic approximation itself wasn't tested. Converged again in cells eight times as large, in r²SCAN at the lower cutoff, 61 barriers moved by 0.10 eV (root mean square; 12% of their mean), and most where the defect rearranges the film widely. Nine more had saddles whose filled level lay over r²SCAN's conduction edge or within 0.3 eV of it, and at least four of those ionised. Even with their electrons kept at the defect, the nine fell by 25% on average (17% in HSE06 at those structures), and two by over 75%. At the same structures, 31 r²SCAN barriers differed in VASP by 0.05 eV (root mean square; 6%). Against the RPA at the same structures, 36 barriers of defects with H were on average 12% lower in r²SCAN, and 7 to 8% in HSE06 and DD-PBE0, while HISS's scattered by 12%. For 24 of bare vacancies, the root mean square difference was 5% in HSE06 and DD-PBE0, 10% in r²SCAN and 14% in HISS. ", "lab_check": "We found no measurement of single hops in a film, or of H⁻'s, so only H⁺'s long-range diffusion was tested. For H⁺ in crystalline In₂O₃, HSE06's diffusivity at 450 °C was 6 times the measured one, within our bar of 30 times, but its activation energy was 44% (0.21 eV) too high, which misses our bar of 25%. In amorphous InGaZnO₄, HSE06's diffusivity (a geometric mean of eight cells) was off from four measured ones by a factor of 12 (from the logarithms' root mean square), within the bar of 30, being about 12 times too low at 100 °C and 19 times too high at 400. Its activation energy was 54% (0.44 eV) over the slope through those four, which misses the bar of 25%, and the other methods' were 46 to 68% over. The search was widened after the first comparison, in which HSE06 had a factor of 14 and 61%. The four are from one study, by way of a later paper's figure, of films rich in H whose ratio we took to be 1:1:1, and don't lie on one line: deuterium's slope up to 200 °C is 0.89 eV, and H's from 300 °C is 1.29. In crystalline ZnO, where we set no bar as measured slopes disagree, HSE06's diffusivity at 300 °C was about 85 times two measured ones, which traps may lower. Models of films' anneals and transistors' drift that were built on like calculations have missed their tests against measurements.", "cell": {"atoms": "In12 Zn60 O78", "side_Å": 12.29, "film's_density_g/cm³": 5.92}, "site": "cell 4, site 113, an O that was chosen at random, apart from its cell's others", "charges": [{"charge": "+1", "start": {"hydrogen_is": "a hydroxyl", "hydrogen": [{"nearest_O_Å": 1.032, "next_O_Å": 1.47, "between_those_O_Å": 2.48, "nearest_O's_metals": "Zn at 1.97 Å (4 O), Zn at 2.01 Å (4 O), Zn at 2.02 Å (4 O)", "Bader_charge_e": 0.62}]}, "search": "20 relaxations at neighbouring places, 40 NEBs and 44 saddles", "hops": [{"hop": "the proton moves to another O", "saddles_on_the_way": 1, "H_moves_Å": [0.64], "film's_change": {"furthest_move": "Zn by 1.79 Å", "move_over_0.5_Å": "3 Zn and 1 O", "bonds_broken": "2 Zn–O", "bonds_made": "4 Zn–O"}, "saddle": {"its_unstable_mode_moves_most": "Zn", "hydrogen": [{"nearest_O_Å": 1.015, "next_O_Å": 1.56, "between_those_O_Å": 2.56, "nearest_O's_metals": "Zn at 2.01 Å (4 O), In at 2.15 Å (5 O), Zn at 2.43 Å (5 O)", "Bader_charge_e": 0.61}], "moving_O's_metals": "Zn at 1.91 Å (4 O), Zn at 2.02 Å (4 O), Zn at 2.06 Å (4 O), Zn at 2.39 Å (5 O)", "atoms_within_3.5_Å_of_the_moving_O_xyz": "O 0.00 0.00 0.00; Zn 1.58 -0.72 0.80; Zn -0.70 1.23 -1.45; Zn 0.05 1.70 1.17; Zn -1.65 -1.34 -1.11; O -0.15 -2.35 -1.62; O -0.91 2.72 -0.30; O 0.49 -2.07 1.95; O -1.16 0.98 2.49; O 1.73 2.35 0.39; O 0.86 1.01 -2.71; Zn 1.96 1.83 -1.39; Zn 0.12 -3.04 0.24; O -1.72 0.04 -2.56; Zn -2.70 0.30 1.50; Zn -0.26 -0.65 3.03; O -3.04 -1.08 0.12; O 3.08 -1.56 -0.32", "imaginary_wavenumber_cm⁻¹": 80}, "end": {"hydrogen_is": "a hydroxyl", "hydrogen": [{"nearest_O_Å": 1.017, "next_O_Å": 1.56, "between_those_O_Å": 2.55, "nearest_O's_metals": "Zn at 1.95 Å (4 O), In at 2.11 Å (5 O)", "Bader_charge_e": 0.62}]}, "end_over_the_start_eV": {"r²SCAN": 0.17, "HSE06": 0.18, "DD-PBE0": 0.18, "HISS": 0.32, "HSE06, relaxed": 0.18}, "barrier_eV": {"r²SCAN": 0.44, "HSE06": 0.55, "DD-PBE0": 0.55, "HISS": 0.68}, "barrier's_range_across_methods": {"eV": 0.24, "percent_of_their_mean": 44}, "zero-point_change_eV": -0.03, "rates": {"100 °C": {"prefactor_THz": 22.0, "log10_of_the_rate_per_second": {"r²SCAN": 7.4, "HSE06": 5.9, "DD-PBE0": 5.9, "HISS": 4.2}, "range_in_decades": 3.3, "H's_rate_over_D's": 0.9}, "250 °C": {"prefactor_THz": 21.0, "log10_of_the_rate_per_second": {"r²SCAN": 9.1, "HSE06": 8.0, "DD-PBE0": 8.0, "HISS": 6.8}, "range_in_decades": 2.3, "H's_rate_over_D's": 0.9}, "400 °C": {"prefactor_THz": 21.0, "log10_of_the_rate_per_second": {"r²SCAN": 10.0, "HSE06": 9.2, "DD-PBE0": 9.2, "HISS": 8.2}, "range_in_decades": 1.8, "H's_rate_over_D's": 0.9}}, "notes": ["At the saddle, relaxing in HSE06 led to another structure, with a move of 0.6 Å, so that has no value."]}, {"hop": "the proton moves to another O", "saddles_on_the_way": 2, "at_the_highest": "a rearrangement on the way", "H_moves_Å": [2.66], "film's_change": {"furthest_move": "Zn by 0.88 Å", "move_over_0.5_Å": "2 Zn and 2 O", "bonds_broken": "2 Zn–O", "bonds_made": "3 Zn–O"}, "saddle": {"its_unstable_mode_moves_most": "H", "hydrogen": [{"nearest_O_Å": 0.968, "next_O_Å": 2.52, "between_those_O_Å": 3.31, "nearest_O's_metals": "Zn at 2.00 Å (4 O), Zn at 2.02 Å (4 O)", "Bader_charge_e": 0.53}], "atoms_within_3.5_Å_of_the_moving_H_xyz": "H 0.00 0.00 0.00; O 0.81 -0.50 -0.18; Zn 0.94 -1.24 1.68; Zn 0.17 1.50 -1.75; Zn 0.37 -1.49 -1.87; O -1.69 1.36 -1.28; Zn -2.67 0.19 -0.14; O 1.66 2.16 -0.76; O -0.56 -2.53 1.40; O 0.58 0.19 2.92; Zn -1.23 0.73 2.67; O -2.58 -0.28 1.66; O 0.21 0.06 -3.08; Zn 2.63 1.52 0.76; O -1.21 -2.63 -1.65; O -0.76 2.56 2.10", "imaginary_wavenumber_cm⁻¹": 65}, "end": {"hydrogen_is": "a hydroxyl", "hydrogen": [{"nearest_O_Å": 1.012, "next_O_Å": 1.58, "between_those_O_Å": 2.59, "nearest_O's_metals": "Zn at 1.93 Å (4 O), Zn at 1.98 Å (5 O), Zn at 2.03 Å (4 O)", "Bader_charge_e": 0.62}]}, "end_over_the_start_eV": {"r²SCAN": 0.18, "HSE06": 0.16, "DD-PBE0": 0.16, "HISS": 0.13, "HSE06, relaxed": 0.16}, "barrier_eV": {"r²SCAN": 0.68, "HSE06": 0.77, "DD-PBE0": 0.77, "HISS": 0.9, "HSE06, relaxed": 0.77}, "barrier's_range_across_methods": {"eV": 0.22, "percent_of_their_mean": 28}, "zero-point_change_eV": -0.06, "rates": {"100 °C": {"prefactor_THz": 54.0, "log10_of_the_rate_per_second": {"r²SCAN": 4.5, "HSE06": 3.4, "DD-PBE0": 3.3, "HISS": 1.6, "HSE06, relaxed": 3.4}, "range_in_decades": 2.9, "H's_rate_over_D's": 0.8}, "250 °C": {"prefactor_THz": 54.0, "log10_of_the_rate_per_second": {"r²SCAN": 7.2, "HSE06": 6.3, "DD-PBE0": 6.3, "HISS": 5.1, "HSE06, relaxed": 6.3}, "range_in_decades": 2.1, "H's_rate_over_D's": 0.8}, "400 °C": {"prefactor_THz": 58.0, "log10_of_the_rate_per_second": {"r²SCAN": 8.7, "HSE06": 8.0, "DD-PBE0": 8.0, "HISS": 7.0, "HSE06, relaxed": 8.0}, "range_in_decades": 1.6, "H's_rate_over_D's": 0.9}}}, {"hop": "the proton moves to another O", "saddles_on_the_way": 2, "H_moves_Å": [3.17], "film's_change": {"furthest_move": "O by 1.04 Å", "move_over_0.5_Å": "2 O and 3 Zn", "bonds_broken": "2 Zn–O", "bonds_made": "3 Zn–O"}, "saddle": {"its_unstable_mode_moves_most": "H", "hydrogen": [{"nearest_O_Å": 1.154, "next_O_Å": 1.31, "between_those_O_Å": 2.46, "nearest_O's_metals": "Zn at 1.98 Å (4 O), Zn at 1.98 Å (4 O), Zn at 2.08 Å (4 O), Zn at 2.44 Å (4 O)", "Bader_charge_e": 0.61}], "atoms_within_3.5_Å_of_the_moving_H_xyz": "H 0.00 0.00 0.00; O 0.62 0.86 0.44; O -0.54 -1.02 -0.62; Zn 1.86 0.24 -0.97; Zn -0.01 -2.30 0.77; Zn -1.66 1.67 0.74; O 0.15 -1.06 2.28; Zn 1.44 0.48 2.21; Zn 0.82 2.66 -0.58; Zn -2.54 -0.85 -0.96; O 1.13 1.59 -2.23; Zn -0.29 -1.88 -2.44; O -2.92 1.07 -0.69; O -1.03 3.04 -0.45; O 1.94 -2.63 0.38; O -1.77 1.26 2.57; Zn -1.52 -0.64 3.06", "imaginary_wavenumber_cm⁻¹": 632}, "end": {"hydrogen_is": "a hydroxyl", "hydrogen": [{"nearest_O_Å": 0.99, "next_O_Å": 1.76, "between_those_O_Å": 2.74, "nearest_O's_metals": "Zn at 2.01 Å (4 O), Zn at 2.07 Å (4 O), Zn at 2.08 Å (4 O)", "Bader_charge_e": 0.6}]}, "end_over_the_start_eV": {"r²SCAN": 0.49, "HSE06": 0.48, "DD-PBE0": 0.48, "HISS": 0.43, "HSE06, relaxed": 0.48}, "barrier_eV": {"r²SCAN": 0.79, "HSE06": 0.8, "DD-PBE0": 0.8, "HISS": 0.82, "HSE06, relaxed": 0.8}, "barrier's_range_across_methods": {"eV": 0.03, "percent_of_their_mean": 4}, "zero-point_change_eV": -0.08, "other_saddles_that_slow_it": [{"over_r²SCAN's_highest_eV": {"r²SCAN": -0.11, "HSE06": -0.03, "DD-PBE0": -0.03, "HISS": 0.08}, "imaginary_wavenumber_cm⁻¹": 65, "zero-point_change_eV": -0.06, "prefactor_THz": {"100 °C": 54.0, "250 °C": 54.0, "400 °C": 58.0}}], "rates": {"100 °C": {"prefactor_THz": 17.0, "log10_of_the_rate_per_second": {"r²SCAN": 2.6, "HSE06": 2.4, "DD-PBE0": 2.4, "HISS": 1.5, "HSE06, relaxed": 2.4}, "range_in_decades": 1.1, "H's_rate_over_D's": 2.9}, "250 °C": {"prefactor_THz": 8.1, "log10_of_the_rate_per_second": {"r²SCAN": 5.3, "HSE06": 5.2, "DD-PBE0": 5.2, "HISS": 4.7, "HSE06, relaxed": 5.2}, "range_in_decades": 0.6, "H's_rate_over_D's": 2.1}, "400 °C": {"prefactor_THz": 5.6, "log10_of_the_rate_per_second": {"r²SCAN": 6.8, "HSE06": 6.8, "DD-PBE0": 6.7, "HISS": 6.5, "HSE06, relaxed": 6.8}, "range_in_decades": 0.4, "H's_rate_over_D's": 1.8}}, "notes": ["Its rates, and H's over D's (in r²SCAN), count the other saddle given too, while the barrier and the prefactor beside them are those of r²SCAN's highest alone. A height over it is from single points at both saddles, as the search left them, with spin tested only at a narrow gap. Relaxed HSE06 takes HSE06's."]}]}, {"charge": "−1", "start": {"hydrogen_is": "H on metal", "hydrogen": [{"nearest_O_Å": 2.693, "its_metals": "Zn at 1.62 Å (3 O), Zn at 1.87 Å (4 O), Zn at 2.05 Å (4 O)", "Bader_charge_e": -0.43}]}, "search": "40 relaxations at neighbouring places, 24 NEBs and 29 saddles", "ionising": "It can give electrons to the conduction band, as it becomes a hydroxyl. In r²SCAN the lowest such way found has its top 1.04 eV over the start. That is only an upper bound, and has no rate, since the band lies well over its true edge at this k-point.", "hops": [{"hop": "H moves among the metals", "saddles_on_the_way": 3, "at_the_highest": "a rearrangement on the way", "H_moves_Å": [2.7], "film's_change": {"furthest_move": "O by 1.14 Å", "move_over_0.5_Å": "4 O and 1 Zn", "bonds_broken": "3 Zn–O", "bonds_made": "1 In–O and 3 Zn–O"}, "saddle": {"its_unstable_mode_moves_most": "H", "hydrogen": [{"nearest_O_Å": 2.301, "its_metals": "Zn at 1.64 Å (3 O), Zn at 1.75 Å (5 O)", "Bader_charge_e": -0.4}], "atoms_within_3.5_Å_of_the_moving_H_xyz": "H 0.00 0.00 0.00; Zn 1.56 0.02 -0.53; Zn 0.23 0.60 1.63; O -0.49 -1.51 1.66; O -2.00 1.06 0.62; Zn -0.18 -2.48 0.05; O 0.94 0.57 -2.30; O 2.05 1.41 0.79; Zn -2.18 -0.74 1.33; Zn -0.50 -0.63 -2.71; O 0.20 -2.29 -1.82; O 2.75 -1.34 0.55; Zn -1.65 2.64 -0.44", "imaginary_wavenumber_cm⁻¹": 96}, "end": {"hydrogen_is": "H on metal", "hydrogen": [{"nearest_O_Å": 2.484, "its_metals": "Zn at 1.66 Å (4 O), Zn at 1.78 Å (3 O)", "Bader_charge_e": -0.41}]}, "end_over_the_start_eV": {"r²SCAN": 0.44, "HSE06": 0.42, "DD-PBE0": 0.42, "HISS": 0.43, "HSE06, relaxed": 0.42}, "barrier_eV": {"r²SCAN": 0.76, "HSE06": 0.74, "DD-PBE0": 0.74, "HISS": 0.82}, "barrier's_range_across_methods": {"eV": 0.08, "percent_of_their_mean": 10}, "zero-point_change_eV": -0.02, "other_saddles_that_slow_it": [{"over_r²SCAN's_highest_eV": {"r²SCAN": -0.07, "HSE06": -0.06, "DD-PBE0": -0.06, "HISS": -0.07}, "imaginary_wavenumber_cm⁻¹": 99, "zero-point_change_eV": -0.03, "prefactor_THz": {"100 °C": 14.0, "250 °C": 13.0, "400 °C": 12.0}}], "rates": {"100 °C": {"prefactor_THz": 21.0, "log10_of_the_rate_per_second": {"HSE06": 3.2, "DD-PBE0": 3.2, "HISS": 2.2}, "range_in_decades": 1.0, "H's_rate_over_D's": 0.9}, "250 °C": {"prefactor_THz": 20.0, "log10_of_the_rate_per_second": {"HSE06": 6.0, "DD-PBE0": 6.0, "HISS": 5.3}, "range_in_decades": 0.7, "H's_rate_over_D's": 1.0}, "400 °C": {"prefactor_THz": 20.0, "log10_of_the_rate_per_second": {"HSE06": 7.6, "DD-PBE0": 7.5, "HISS": 7.0}, "range_in_decades": 0.5, "H's_rate_over_D's": 1.0}}, "notes": ["At the saddle, relaxing in HSE06 led to another structure, with a move of 0.5 Å, so that has no value.", "Its rates, and H's over D's (in r²SCAN), count the other saddle given too, while the barrier and the prefactor beside them are those of r²SCAN's highest alone. A height over it is from single points at both saddles, as the search left them, with spin tested only at a narrow gap.", "It has no rate in r²SCAN, where at another of its saddles the highest filled level lies over the conduction edge or within 0.3 eV of it."]}, {"hop": "H moves among the metals", "saddles_on_the_way": 4, "H_moves_Å": [5.41], "film's_change": {"furthest_move": "O by 1.16 Å", "move_over_0.5_Å": "3 O and 2 Zn", "bonds_broken": "2 Zn–O", "bonds_made": "2 Zn–O"}, "saddle": {"its_unstable_mode_moves_most": "H", "hydrogen": [{"nearest_O_Å": 2.533, "its_metals": "Zn at 1.65 Å (4 O)", "Bader_charge_e": -0.44}], "atoms_within_3.5_Å_of_the_moving_H_xyz": "H 0.00 0.00 0.00; Zn -0.53 -1.28 0.90; O 2.33 -0.95 -0.29; Zn -2.24 0.53 -1.13; In -0.73 1.74 1.86; O -2.42 -1.10 -0.05; Zn 1.12 -2.12 -1.17; In 2.52 1.12 0.08; O -1.12 -0.28 2.54; O 1.46 1.14 2.11; O -2.47 1.53 0.65; O -1.11 1.66 -2.27; O 0.25 -1.56 -2.75; Zn 0.06 2.94 -1.30; Zn -0.03 0.36 -3.26; O 1.87 2.28 -1.57; O 0.95 -2.16 2.38", "imaginary_wavenumber_cm⁻¹": 94}, "end": {"hydrogen_is": "H on metal", "hydrogen": [{"nearest_O_Å": 2.501, "its_metals": "Zn at 1.76 Å (3 O), In at 2.10 Å (5 O), In at 2.21 Å (5 O)", "Bader_charge_e": -0.48}]}, "end_over_the_start_eV": {"r²SCAN": -0.15, "HSE06": -0.22, "DD-PBE0": -0.22, "HISS": -0.25, "HSE06, relaxed": -0.22}, "barrier_eV": {"r²SCAN": 0.78, "HSE06": 0.84, "DD-PBE0": 0.84, "HISS": 0.99, "HSE06, relaxed": 0.83}, "barrier's_range_across_methods": {"eV": 0.21, "percent_of_their_mean": 25}, "zero-point_change_eV": -0.09, "other_saddles_that_slow_it": [{"over_r²SCAN's_highest_eV": {"r²SCAN": -0.08, "HSE06": -0.18, "DD-PBE0": -0.18, "HISS": -0.32}, "imaginary_wavenumber_cm⁻¹": 61, "zero-point_change_eV": -0.01, "prefactor_THz": {"100 °C": 5.2, "250 °C": 5.2, "400 °C": 5.3}}, {"over_r²SCAN's_highest_eV": {"r²SCAN": -0.08, "HSE06": -0.16, "DD-PBE0": -0.15, "HISS": -0.25}, "imaginary_wavenumber_cm⁻¹": 99, "zero-point_change_eV": -0.03, "prefactor_THz": {"100 °C": 14.0, "250 °C": 13.0, "400 °C": 12.0}}], "rates": {"100 °C": {"prefactor_THz": 60.0, "log10_of_the_rate_per_second": {"HSE06": 2.4, "DD-PBE0": 2.4, "HISS": 0.4, "HSE06, relaxed": 2.5}, "range_in_decades": 2.1, "H's_rate_over_D's": 1.1}, "250 °C": {"prefactor_THz": 40.0, "log10_of_the_rate_per_second": {"HSE06": 5.4, "DD-PBE0": 5.4, "HISS": 4.0, "HSE06, relaxed": 5.5}, "range_in_decades": 1.4, "H's_rate_over_D's": 1.1}, "400 °C": {"prefactor_THz": 33.0, "log10_of_the_rate_per_second": {"HSE06": 7.1, "DD-PBE0": 7.1, "HISS": 6.1, "HSE06, relaxed": 7.1}, "range_in_decades": 1.1, "H's_rate_over_D's": 1.1}}, "notes": ["Its rates, and H's over D's (in r²SCAN), count the other saddles given too, while the barrier and the prefactor beside them are those of r²SCAN's highest alone. A height over it is from single points at both saddles, as the search left them, with spin tested only at a narrow gap. Relaxed HSE06 takes HSE06's.", "It has no rate in r²SCAN, where at another of its saddles the highest filled level lies over the conduction edge or within 0.3 eV of it."]}]}], "note_on_the_runs": "A run of rough relaxations has up to four, with the time of all and the steps of the longest.", "run_times": ["rough r²SCAN relaxations of a search, in our DFT code, 16 runs (151 atoms): 148 to 1,135 s each on 4 vCPUs (AMD EPYC, Intel Xeon).", "rough r²SCAN bands, with their saddles and descents, in our DFT code, 42 runs (151 atoms): 63 to 3,152 s each on 8 vCPUs (AMD EPYC, Intel Xeon).", "rough r²SCAN bands, with their saddles and descents, in our DFT code, 22 runs (151 atoms): 187 to 2,178 s each on 4 vCPUs (AMD EPYC, Intel Xeon).", "r²SCAN saddle search and single point, in our DFT code, 6 runs (151 atoms): 413 to 613 s each on 8 vCPUs (Intel Xeon).", "single points in HSE06, DD-PBE0, HISS, with the search for lower states, in our DFT code, 10 runs (151 atoms): 37 to 69 s each on one H100.", "HSE06 saddle search and single point, in our DFT code, 5 runs (151 atoms): 28 to 64 s each on one H100.", "r²SCAN relaxation and single point, in our DFT code, 5 runs (151 atoms): 293 to 528 s each on 8 vCPUs (Intel Xeon).", "HSE06 relaxation and single point, in our DFT code, 5 runs (151 atoms): 22 to 27 s each on one H100.", "the whole cell's rough r²SCAN force constants, by finite differences, in our DFT code, 9 runs (151 atoms): 152 to 171 s each on one H100.", "single points in r²SCAN, HSE06, DD-PBE0, HISS, with the search for lower states, in our DFT code, 7 runs (151 atoms): 38 to 117 s each on one H100."]}